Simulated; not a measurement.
{"title": "H• breaking the Si–Si back bond of (*Si)₂SiBr₂, on Si(100)-(2×1), with one Br on each dimer atom (after 1 Br₂)", "sort": "a radical's attack on a back bond", "process": "chemical etching, by neutral molecules or atoms in a vacuum, with no ions, light or solvent", "equation": "(*Si)₂SiBr₂ + H(g) → (*Si)SiHBr₂ + *Si•", "notation": "A star marks an atom that is bound to the rest of the solid, a dot a dangling bond, and (g) one molecule or atom in the gas.", "surface": "Si(100)-(2×1), with one Br on each dimer atom. The surface had already been through (*Si)₂(*SiBr)SiBr + Br₂(g) → (*Si)₂SiBr₂ + *SiBr₂. Each earlier step gave the lowest such product that a search found, whatever its barrier. Br81 also leans on Si52, at 2.5 Å, which the site's formula leaves out.", "molecules": ["H, hydrogen atom"], "series": [{"series": "A radical breaks one of a surface atom's bonds (the surface: Si(100)-(2×1), with one Br on each dimer atom; the site: 1; the bond: to *Si (a back bond); the atom's end groups: Br₂; the atom's bonds to the solid: 2; the atom that the radical attacks: the reacting one; the earlier steps: 1 × Br₂)", "what_changes": "the etchant", "here": "H"}, {"series": "A radical breaks one of a surface atom's bonds (the etchant: H; the atom's end groups: Br₂; the atom's bonds to the solid: 2; the atom that the radical attacks: the reacting one; the earlier steps: 1 × Br₂; the kind of bond: one to the solid)", "what_changes": "the surface and its site", "here": "Si(100)-(2×1), with one Br on each dimer atom; site 1; (*Si)₂SiBr₂; bond to *Si (a back bond)"}, {"series": "A radical breaks one of a surface atom's bonds (the etchant: H; the surface: Si(100)-(2×1), with one Br on each dimer atom; the site: 1; the atom's end groups at first: Br; the atom that the radical attacks: the reacting one; the kind of bond: one to the solid; the earlier steps' gas: Br₂)", "what_changes": "the number of earlier steps on that atom, and where an atom has unlike bonds the one that breaks", "here": "1, (*Si)₂SiBr₂, bond to *Si (a back bond)"}, {"series": "A radical breaks one of a surface atom's bonds (the etchant: H; the surface: Si(100)-(2×1), with one X on each dimer atom; the site: 1; the bond: to *Si (a back bond); the atom's end groups: X₂; the atom's bonds to the solid: 2; the atom that the radical attacks: the reacting one; the earlier steps: 1 × X₂)", "what_changes": "the halogen X", "here": "Br"}], "method": {"slab": "The slab was cut from the bulk crystal, with 7 atomic layers and an H-capped back. The lowest 2 layers and their H are held. For this record DFT relaxed all but the 32 held atoms of the slab's 82 (Si₅₆H₁₆Br₁₀), in a periodic cell of 10.87 by 10.87 Å at 90° (1.18 nm²) that is 25 Å high.", "dft": "Plane-wave PAW DFT, with a cutoff of 510 eV (around which the plane waves fade out), a 2×2 mesh of k-points shifted from Γ by 0.5 and 0.5 of a step, Gaussian smearing of 0.01 eV and a dipole correction. Each gas is one molecule in a box, at the same cutoff. Structures were converged on r²SCAN+rVV10's own forces, to 0.03 eV/Å unless a doubt says otherwise, by our optimiser, in which a learned potential only chooses the next point. Each energy is then a single point with a search for lower electronic states, magnetic ones included. The values in HSE06-D3(BJ), rev-vdW-DF2 and RPBE are such single points on r²SCAN+rVV10's structures, and not those methods' own minima or saddles. RPBE has no dispersion term, so can put a state that dispersion binds, as it does a large adsorbed molecule, far too high.", "search": "Paths were searched with the potential PET-MAD (PET-MAD-S 1.6, learned from r²SCAN without spin), with D3(BJ) added. From 2 choices of reacting atoms it relaxed 80 poses with the bonds half made, tried to climb from 14 of them to saddles, and drove the bonds from 26 other starts, and found 0 paths. A path, or another reaction altogether, may exist. Beside those counts, a second search from 31 new starts, with another learned potential, offered DFT no further path. Paths that begin after some other reaction were refused. Products with no other broken bond were also sought from every side of the bond. In a further try DFT led the etchant to the bond along 1 open line, which PET-MAD had helped to choose. On a line, one of the etchant's atoms was held near points 0.2 Å apart while the rest relaxed roughly, and was then let go. Saddles were sought freely from the humps of any line that ended as asked. Of 1 start, 1 gave the step's new bonds with no other change, and none took the etchant to another atom or bond. On 1 line of the former, the saddle that was found led elsewhere. That gave no whole path that could be used.", "zero_point_terms": "They are harmonic, from the vibrations of 12 atoms at and around the reacting bonds, with all the others held.", "warnings": "The optimiser's points go through the program's interface for dynamics, which can warn of a trajectory's energy whenever the search jumps to an unrelated structure. A real change of electronic state at a given structure shows against its single point, and is then listed as a doubt."}, "known_errors": ["For five abstractions of H from silanes and germane by H or Br atoms in the gas, whose measured activation energies are 0.03 to 0.22 eV, r²SCAN+rVV10 and HSE06-D3(BJ) gave no barrier, and CCSD(T) on r²SCAN+rVV10's paths was 67% too low, so all missed our mark. The highest step of one atom's removal didn't predict the measured activation energies of eight whole etches of Si and SiO₂, and missed our mark. Three of those, all by halogens or their atoms, had a stage for which no path to a stable product was found, and the other five were off by 0.8 eV on average (about 80%).", "In a random 44 steps with a whole barrier, a harder search from another seed moved that by a mean 0.04 eV (3%), and lowered no highest saddle by over 0.05 eV, but in two it found only a barrier 0.3 or 0.5 eV (5 or 48%) higher. Of eight with a partial or stray path, it lowered one by 1.05 eV (75% of those barriers' mean). Of 11 with no barrier, it gave a saddle in one. ", "Energies are electronic ones, extrapolated to no smearing, with no zero-point, thermal or entropy terms and no spin–orbit coupling. They hold for this slab and coverage, and the slab's size wasn't varied for this case.", "A surface that earlier steps prepared may not be in its lowest form. ", "So the lack of a path doesn't show that this step is hard."], "doubts": ["Semilocal DFT spreads an unpaired electron too widely, which usually lowers a radical's barriers, and can remove them.", "Some of these results are doubtful; see the notes after them."], "reacting_bonds": {"mechanism_searched": "The radical binds to the reacting Si atom, and the bond parts. An attack on the bond's other atom is another step.", "where_the_product's_search_began": "directly", "bonds_to_form": ["Si49–H83"], "bonds_to_break": ["Si49–Si41"]}, "outcome": "No path for this step was found, so the barrier is unknown. The search ended thus: “The search with the potential found no path.” The product is the lowest that a separate search with the potential found, relaxed by DFT. That was the first search's, and a lower one was then found. One line along which DFT led the etchant ended with the step's bonds made and parted, but only after the etchant had bound to another atom and been led on from there.", "values": [{"quantity": "barrier", "definition": "No path was found.", "eV": null}, {"quantity": "reaction energy, with further reactions", "definition": "The energy of the surface after the step less that of the reactants apart. It's negative where the step releases energy. It isn't that of the equation as written, since other bonds have changed too (in the surface after the step, Si49–Br73 parted).", "eV": {"r²SCAN+rVV10": -1.86, "HSE06-D3(BJ)": -1.71, "rev-vdW-DF2": -1.98, "RPBE": -1.92}, "agreement": "The slab's 3 methods with dispersion agree on the sign, and span 0.27 eV, or 15% of r²SCAN+rVV10's value. RPBE, without dispersion, has the same sign as r²SCAN+rVV10.", "zero_point_term_to_add_eV": {"r²SCAN+rVV10": 0.2}}, {"quantity": "reaction energy to the lowest product found", "definition": "The same equation's energy, to the lowest product of a separate search over sites and conformers, which a learned potential proposed and DFT relaxed. No path to that product was calculated. This case's series take this value. Its route or site: directly. In it Si41 is bonded to Si37, Si50, Si34 and Br73; Si49 is bonded to H83, Br81, Br73 and Si48; H83 is bonded to Si49. The lowest product also has Si41–Br73 formed, and Si52–Br81 parted, which its energy includes.", "eV": {"r²SCAN+rVV10": -2.34, "HSE06-D3(BJ)": -2.18, "rev-vdW-DF2": -2.29, "RPBE": -2.11}, "agreement": "The slab's 3 methods with dispersion agree on the sign, and span 0.16 eV, or 7% of r²SCAN+rVV10's value. RPBE, without dispersion, has the same sign as r²SCAN+rVV10."}], "states": {"about": "All of these are r²SCAN+rVV10's, unless a key names another method. An atom's number is its place in the cell, and a bonded neighbour is any atom within about 1.3 times the sum of the covalent radii, which at a saddle can be a mere contact. Energies count from the surface before the step, with any arriving gas far away. Stiff vibrations are the harmonic ones above 1300 cm⁻¹, of the atoms around the reacting bonds alone. Bader's charges are left out where their basins were doubtful, and on a slab with covalent bonds between like atoms, where their signs can mislead. Löwdin's are on another scale, and are too positive by the electrons that their orbitals miss, as their mean shows. Atoms' moments are Hirshfeld's. A slab's gap and edges are those of the whole thin slab at its k-points, surface states and underside included, so they aren't the material's own. Those points omit Γ, so they can overstate even the slab's gap, and serve only to compare states. The dipole is the whole cell's, and is positive where its positive end is on top.", "in_order": [{"state": "the surface before the step", "is": "a minimum", "lengths_Å": {"Si49–Si41": 2.33}, "bonded_neighbours_Å": {"Si41": "Si49 2.33, Si37 2.33, Si50 2.35, Si34 2.38", "Si49": "Br73 2.19, Br81 2.31, Si48 2.31, Si41 2.33"}, "loewdin_charges_e": {"Si41": -0.01, "Si49": 0.47, "mean of all atoms": 0.04}, "gap_eV": {"r²SCAN+rVV10": 1.41, "HSE06-D3(BJ)": 1.85}, "band_edges_from_the_vacuum_eV": {"r²SCAN+rVV10": {"highest_filled": -5.82, "lowest_empty": -4.42}, "HSE06-D3(BJ)": {"highest_filled": -6.13, "lowest_empty": -4.28}}, "dipole_e_Å": -0.47}, {"state": "the arriving gas", "is": "an atom of H", "bonded_neighbours_Å": {"H83": "none"}, "loewdin_charges_e": {"H83": 0.0, "mean of all atoms": 0.0}, "moments_muB": {"molecule": 1.0, "H83": 1.0}}, {"state": "the surface after the step", "is": "a minimum", "energy_eV": -1.86, "lengths_Å": {"Si49–H83": 1.49, "Si49–Si41": 4.63}, "stiff_vibrations_per_cm": [2145], "bonded_neighbours_Å": {"Si41": "Br73 2.27, Si34 2.34, Si50 2.35, Si37 2.38", "Si49": "H83 1.49, Br81 2.28, Br80 2.58, Br76 2.75, Si48 2.59", "H83": "Si49 1.49"}, "loewdin_charges_e": {"Si41": 0.22, "Si49": 0.41, "H83": -0.09, "mean of all atoms": 0.04}, "moments_muB": {"cell": 1.0, "Si49": 0.23, "Si48": 0.2, "Br81": 0.11}, "gap_eV": {"r²SCAN+rVV10": 0.44, "HSE06-D3(BJ)": 0.72}, "band_edges_from_the_vacuum_eV": {"r²SCAN+rVV10": {"highest_filled": -4.85, "lowest_empty": -4.41}, "HSE06-D3(BJ)": {"highest_filled": -5.0, "lowest_empty": -4.28}}, "dipole_e_Å": -0.47, "other_bonds_since_the_reactants": "Si41–Br73, Si49–Br76 and Si49–Br80 formed, and Si49–Br73 and Si52–Br81 parted"}]}, "structures": {"about": "Positions in Å of the reacting groups and the atoms that hold them, with the vacuum along +z. The minima and saddles are r²SCAN+rVV10's. The slab is periodic in its plane, so two bonded atoms may be printed a cell apart.", "the surface before the step": "Si34 2.71 8.18 12.48; Si37 5.48 5.32 12.32; Si41 4.19 6.73 13.65; Si48 1.32 4.00 13.54; Si49 2.75 5.31 14.80; Si50 5.94 7.61 14.96; Br73 1.68 6.54 16.26; Br76 6.61 3.12 17.24; Br80 -0.05 3.14 16.85; Br81 3.67 3.88 16.37", "the surface after the step": "Si34 2.77 8.25 12.32; Si37 5.33 5.39 12.36; Si41 4.19 7.00 13.70; Si48 1.48 4.03 13.92; Si49 1.90 4.09 16.47; Si50 6.06 7.71 14.94; Br73 2.63 6.96 15.34; Br76 4.61 4.53 16.34; Br80 -0.30 2.77 16.83; Br81 1.92 5.02 18.55; H83 2.50 2.74 16.65"}, "notes_on_the_results": {"doubts": ["The layer is crowded, with a Br of the reacting atom 3.02 Å from another atom's, and the energies include that strain or its relief.", "By the surface after the step, Si49–Br73 and Si52–Br81 parted too. The equation doesn't show that, and the energies include it.", "Before the step Br81 bridges the reacting atom and another, which the site's formula doesn't show.", "In the surface after the step Br80 bridges Si49 and Si56, which the equation doesn't show."]}, "run_times": ["search for the lowest product with the learned potential PET-MAD and D3(BJ), 3 runs (82 to 83 atoms): 191 to 371 s each on 16 vCPUs (AMD EPYC).", "r²SCAN+rVV10 relaxation, with the learned potential PET-MAD choosing the steps, 11 runs (80 to 83 atoms): 28 to 364 s each on 16 vCPUs (AMD EPYC, Intel Xeon).", "r²SCAN+rVV10 single point, with a search for lower electronic states, 11 runs (80 to 83 atoms): 43 to 453 s each on 16 vCPUs (AMD EPYC, Intel Xeon).", "r²SCAN+rVV10 relaxation of a molecule in the DFT code, with the learned potential PET-MAD choosing the steps, 2 runs (1 to 2 atoms): 9 to 36 s each on 8 vCPUs (AMD EPYC).", "r²SCAN+rVV10 single point of a molecule in the DFT code, with a search for lower electronic states, 2 runs (1 to 2 atoms): 12 to 39 s each on 8 vCPUs (AMD EPYC).", "relaxations with the learned potential PET-MAD and D3(BJ) (82 atoms): 117 s on 8 vCPUs (Intel Xeon).", "search for the step's paths with the learned potential PET-MAD and D3(BJ), 2 runs (83 atoms): 1,602 to 3,198 s each on 16 vCPUs (AMD EPYC, Intel Xeon).", "starts for a second search with the learned potential PET-MAD and D3(BJ), 2 runs (83 atoms): 203 to 263 s each on 8 vCPUs (AMD EPYC, Intel Xeon).", "searches for saddles and their ends with a learned potential, and not DFT, 2 runs (83 atoms): 161 to 318 s each on one shared H100.", "rev-vdW-DF2 single point of a molecule in the DFT code, with a search for lower electronic states (1 atoms): 11 s on 8 vCPUs (AMD EPYC).", "RPBE single point of a molecule in the DFT code, with a search for lower electronic states (1 atoms): 8 s on 8 vCPUs (AMD EPYC).", "HSE06-D3(BJ) single point of a molecule in the DFT code, with a search for lower electronic states (1 atoms): 8 s on 8 vCPUs (AMD EPYC).", "rev-vdW-DF2 single point, with a search for lower electronic states, 4 runs (82 to 83 atoms): 34 to 166 s each on 16 vCPUs (AMD EPYC, Intel Xeon).", "RPBE single point, with a search for lower electronic states, 4 runs (82 to 83 atoms): 23 to 196 s each on 16 vCPUs (AMD EPYC, Intel Xeon).", "HSE06-D3(BJ) single point, with a search for lower electronic states, 2 runs (82 to 83 atoms): 16 to 17 s each on one H200.", "HSE06-D3(BJ) single point, with a search for lower electronic states, 2 runs (83 atoms): 14 to 16 s each on one H100.", "r²SCAN+rVV10 force constants by finite differences in the DFT code, 4 runs (82 to 83 atoms): 533 to 1,965 s each on 16 vCPUs (AMD EPYC 9755, Intel Xeon 6975P-C).", "r²SCAN+rVV10 force constants by finite differences in the DFT code (1 atoms): 29 s on 8 vCPUs (AMD EPYC).", "search for open lines to the bond with the learned potential PET-MAD and D3(BJ) (83 atoms): 342 s on 16 vCPUs (AMD EPYC).", "r²SCAN+rVV10 search for a direct attack in the DFT code, with the learned potential PET-MAD choosing the steps (83 atoms): 1,470 s on 16 vCPUs (AMD EPYC).", "search for an intact product with the learned potential PET-MAD and D3(BJ) (83 atoms): 420 s on 16 vCPUs (AMD EPYC)."]}